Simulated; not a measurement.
{"formula": "PbIrBr6", "space_group": "C2/m", "property": "orbital make-up of the electronic states", "method": {"name": "r²SCAN+rVV10, with Löwdin's projections of the states", "program": "our DFT code", "known_error": "In our tests on 61 crystals, our DFT code and VASP agreed within 0.05 eV on a centre and 1 point on a share nine times in ten, but another choice of orbitals often changes a share by 10 to 60% of itself, and typically moves a centre by 0.1 eV, or by 0.3 for an early metal's d and 0.7 for a metal's p."}, "notes": ["Our DFT code projects the states on free atoms' orbitals, made orthogonal by Löwdin's method, and our own script averages over energy, so counts and shares are approximate.", "A shell's centre is the mean energy of the middle 80% of its filled states, over all its element's atoms, and its marks are the means around their 10% and 90% points. Its count includes its share of the bonds, so a formally empty shell has one too.", "Energies are from the Fermi level, and states are counted down to −12 eV, or −17 for Pb 6s, Pb 6p and Br 4p. A shell may have gaps between its marks, so its centre is a mean and needn't be a level. Weight in a distant band can pull a mark far out, and the centre too.", "Densities of states are of both spins, and are converged to about 5%, except beside narrow peaks and in dips. Those at the Fermi level are averaged over about 0.1 eV, so beside a steep edge they take in its tail.", "The rest of the states lies in shells that aren't named, such as most elements' outer s, or in no orbital, as between the atoms. Most metals' empty p shells aren't projected on, so their neighbours' counts and shares take in part of that weight.", "These states are calculated without spin–orbit coupling, which would split Br 4p, Ir 5d and Pb 6p."], "caution": "The crystal's structure or ground state is in some doubt; see the notes after the results.", "values": {"filled_shells": {"Pb 6s": {"electrons_per_atom": 1.9, "centre_eV": -7.18, "lower_mark_eV": -8.5, "upper_mark_eV": -1.9}, "Pb 6p": {"electrons_per_atom": 1.4, "centre_eV": null, "lower_mark_eV": null, "upper_mark_eV": -1.2}, "Ir 5d": {"electrons_per_atom": 7.5, "centre_eV": -2.66, "lower_mark_eV": -4.7, "upper_mark_eV": -0.3}, "Br 4p": {"electrons_per_atom": 5.2, "centre_eV": -2.43, "lower_mark_eV": -4.7, "upper_mark_eV": -0.7}}, "states_at_the_fermi_level_per_eV_per_atom": 0.51, "mean_states_per_eV_per_atom_in_ranges_from_the_fermi_level": {"−1.5 to 0 eV": 1.09, "−0.3 to 0 eV": 0.88, "0 to 0.3 eV": 0.41, "0 to 1.5 eV": 0.083}, "shares_at_the_fermi_level_percent": {"Br 4p": 58, "Ir 5d": 34, "Pb 6s": 6, "Pb 6p": 1, "the rest": 1}, "states_at_the_fermi_level_per_eV_per_atom_of_its_element": {"Pb 6s": 0.27, "Pb 6p": 0.028, "Ir 5d": 1.39, "Br 4p": 0.4}}, "structure": {"cell": {"a": 8.286, "b": 9.689, "c": 7.316, "beta": 116.34}, "sites": [["Pb", "2a", 0, 0, 0], ["Ir", "2c", 0, 0, 0.5], ["Br", "4i", 0.2724, 0, 0.4423], ["Br", "8j", 0.1309, 0.1801, 0.7664]], "relaxed_in": "r²SCAN+rVV10", "starting_structure": "a calculated one from the Alexandria database"}, "ground_state": {"method": "r²SCAN+rVV10", "program": "our DFT code", "energy_above_hull_meV_per_atom": 80, "magnetic_order": "none"}, "notes_on_the_results": {"notes": ["Part of Pb 6p lies far down, among the s bands, which pull its lower mark down to −14.9 eV, and can pull its centre too, which comes out at −4.58 eV, so neither is given as a value.", "Within 1.5 eV of the Fermi level the density of states, per eV and atom and averaged over about 0.1 eV, is highest (1.71) at the lower end of that range. Within 1.5 eV of the Fermi level it is lowest (0.000) at +1.10 eV.", "The remaining notes are on the crystal's structure and ground state.", "In our runs, under 1% of the halogen-rich crystals that began from a measured structure were metals without moments. So the real crystal may distort, split its valences or take moments, and have a gap, though HSE06 seldom opened one in such a metal's own structure."]}, "run_times": {"this_property": ["Our DFT code, r²SCAN+rVV10 single point with density of states (8 atoms, 6×6×6 k-mesh, 1,210-point k-mesh for the density of states): 27 s on 16 vCPUs (Intel Xeon)."]}}